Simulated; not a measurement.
{"formula": "Cu2HfTe2Se", "space_group": "C2/m", "property": "relaxed structure and formation energy", "method": {"name": "r²SCAN", "program": "dft", "known_error": "On compounds other than oxides and halides in our tests, it missed measured formation enthalpies by 0.06 eV per atom and volumes by 1.6% on average. Its competing phases and elements may have used any of our builds. Put on one zero, their energies agreed within 0.13 meV per atom in nine of ten, but about one magnetic run in fifty ended in another state."}, "notes": ["A learned potential took the relaxation's first steps, and DFT finished it. No distortion of lower symmetry was looked for, except any that an order of spins or orbitals brings, so the crystal may be unstable against one.", "The values with spin–orbit coupling rest on a further run, with no atom moved. All the others leave it out.", "The hull is built from a list of measured and predicted phases of these elements, in the same method. Most of those were relaxed by a learned potential and then loosely by DFT, which in a few left the potential's cell as it was.", "In our tests the cohesive energies of 22 transition metals missed by 0.4 eV per atom on average, and a compound carries its elements' errors in proportion.", "A label such as Cu1 counts that element's sites, in the structure's order.", "Our list of phases has no other structure of this formula, so none was compared.", "Its two gaps alone don't show whether spin–orbit coupling has inverted the bands.", "r²SCAN puts Cu's and Ag's filled d levels too high, so such a compound's gap is typically 0.6 to 1.1 eV too narrow, and can close."], "caution": "Some of these results are doubtful; see the notes after them.", "structure": {"cell": {"a": 19.804, "b": 3.991, "c": 7.117, "beta": 97.13}, "sites": [["Cu", "4i", 0.0476, 0, 0.1499], ["Cu", "4i", 0.2877, 0, 0.5531], ["Hf", "4i", 0.3452, 0, 0.941], ["Te", "4i", 0.086, 0, 0.8214], ["Te", "4i", 0.4169, 0, 0.6324], ["Se", "4i", 0.2466, 0, 0.2162]], "relaxed_in": "r²SCAN", "before_relaxation": {"source": "a calculated one from the Open Quantum Materials Database", "space_group": "C2/m", "cell": {"a": 19.827, "b": 3.999, "c": 7.123, "beta": 97.06}, "sites": [["Cu", "4i", 0.0484, 0, 0.1488], ["Cu", "4i", 0.2874, 0, 0.556], ["Hf", "4i", 0.3456, 0, 0.9428], ["Te", "4i", 0.086, 0, 0.8171], ["Te", "4i", 0.4174, 0, 0.6317], ["Se", "4i", 0.2466, 0, 0.214]]}}, "values": {"formation_energy_eV_per_atom": -0.62, "energy_above_hull_meV_per_atom": 66, "cohesive_energy_eV_per_atom": 4.16, "band_gap_eV": 0.19, "gap_is_direct": false, "least_direct_gap_eV": 0.35, "density_g_per_cm3": 7.61, "volume_Å3_per_atom": 23.26, "magnetic_order": "none", "formation_energy_with_spin_orbit_eV_per_atom": -0.615, "band_gap_with_spin_orbit_eV": 0.12, "least_direct_gap_with_spin_orbit_eV": 0.32, "dimensions_of_bonding": 3, "is_polar": false, "nearest_neighbours_Å": {"Cu–Se": 2.43, "Cu–Te": 2.55, "Hf–Te": 2.76}, "neighbours": {"Cu1": "4 Te (1 at 2.55, 2 at 2.57 and 1 at 2.68 Å), 1 Cu at 2.67 Å and 2 Hf at 3.04 Å [CuTe₄ tetrahedron, angles 99 to 119°]", "Cu2": "3 Se (1 at 2.43 and 2 at 2.72 Å), 2 Cu at 2.55 Å, 1 Te at 2.55 Å and 1 Hf at 2.85 Å [CuSe₃Te, with angles of 94, 101, 115 and 121°]", "Hf": "3 Te (1 at 2.76 and 2 at 2.85 Å), 3 Se (2 at 2.83 and 1 at 2.93 Å) and 3 Cu (1 at 2.85 and 2 at 3.04 Å) [HfTe₃Se₃ octahedron, angles 79 to 103°]", "Te1": "2 Cu at 2.55 and 2.68 Å and 2 Hf at 2.85 Å", "Te2": "3 Cu (1 at 2.55 and 2 at 2.57 Å) and 1 Hf at 2.76 Å", "Se": "3 Cu (1 at 2.43 and 2 at 2.72 Å) and 3 Hf (2 at 2.83 and 1 at 2.93 Å)"}, "shortest_distances_of_other_pairs_Å": {"Hf–Hf": 3.99}, "lowest_mixture_of_other_formulas": [{"formula": "Cu2HfTe3", "space_group": "C2/m", "share_of_atoms": 0.5, "formation_energy_eV_per_atom": -0.557, "structure_is_from": "the Materials Project"}, {"formula": "HfSe2", "space_group": "P-3m1", "share_of_atoms": 0.25, "formation_energy_eV_per_atom": -1.554, "structure_is_from": "the Materials Project"}, {"formula": "Cu7Te4", "space_group": "P-3m1", "share_of_atoms": 0.229, "formation_energy_eV_per_atom": -0.081, "structure_is_from": "OQMD"}, {"formula": "Cu", "share_of_atoms": 0.021}], "energy_above_that_mixture_meV_per_atom": 66}, "notes_on_the_results": {"notes": ["With a gap as narrow as this crystal's, r²SCAN can put the wrong valley lowest, as it does in Ge.", "Through its 4 Te, Cu1 shares edges with 1 Cu and 2 Hf, and corners with 4 Cu (Cu–Te–Cu 102 to 109°) and 2 Hf. Through its 1 Te and 3 Se, Cu2 shares a face with 1 Hf, edges with 2 Cu, and corners with 4 Cu (Cu–Se/Te–Cu 94 to 109°) and 7 Hf. Through its 3 Te and 3 Se, Hf shares a face with 1 Cu, edges with 2 Cu and 4 Hf, and corners with 9 Cu.", "The formation energy is relative to fcc Cu, hcp Hf, trigonal Te and trigonal Se.", "No moments survive from a start with parallel spins.", "The band gap is indirect, from Γ to the zone-boundary point k = (0, 0, 0.5). The least direct gap lies at a point near k = (0.11, 0, 0.27). Here k is in the reciprocal axes of the conventional cell."]}, "run_times": {"relaxation_and_ground_state": ["The learned potential PET-MAD, first guess at the structure, which DFT may not use (12 atoms): 15 s on 4 vCPUs (Intel Xeon).", "r²SCAN single point, 6 runs (12 atoms): from 15 s (36 k-points, spin-polarised) to 69 s (144 k-points) on 4 vCPUs, summing to 3.5 min.", "r²SCAN relaxation (12 atoms, 144 k-points, 6 steps): 28 s on 16 vCPUs (Intel Xeon).", "r²SCAN single point with band energies, 2 runs (12 atoms, 96 k-points): 21 s (bands at 157 k-points) and 21 s (bands at 42 k-points) on 16 vCPUs (Intel Xeon).", "r²SCAN single point with band energies (12 atoms, 96 k-points, bands at 11 k-points): 19 s on 4 vCPUs (Intel Xeon).", "r²SCAN+SOC single point with band energies, 2 runs (12 atoms, 60 k-points): 25 s (with a search for the band edges over many further k-points) and 31 s (bands at 12 k-points) on 16 vCPUs (Intel Xeon).", "Together these used 50 vCPU-minutes."]}}